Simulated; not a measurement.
{"formula": "Cs2ZnSn3Se8", "space_group": "P2_12_12_1", "property": "relaxed structure and ground state", "method": {"name": "BLYP", "program": "dft", "in_general": "The crystal is relaxed with density functional theory in a plane-wave PAW code, using BLYP, a GGA functional, with spin. DFT starts from a learned potential's guess (PET-MAD or PET-OMat) where that lies near the starting structure, and from the starting structure too where the guess goes far. A few collinear magnetic orders are tried wherever a moment survives, and the relaxation keeps the starting symmetry unless such an order lowers it. All this is at 0 K, for perfectly ordered crystals, without zero-point energy, spin–orbit coupling, a Hubbard U or long-range dispersion forces."}, "values": {"volume_Å3_per_atom": 42.23, "density_g_per_cm3": 3.7, "formation_energy_eV_per_atom": -0.7, "band_gap_eV": 1.18, "least_direct_gap_eV": 1.18, "magnetic_order": "none"}, "structure": {"cell": {"a": 8.107, "b": 14.877, "c": 19.608}, "sites": [["Cs", "4a", 0.1751, 0.2119, 0.176], ["Cs", "4a", 0.2818, 0.1423, 0.5601], ["Zn", "4a", 0.0072, 1.0163, 0.3478], ["Sn", "4a", 0.0048, 0.4732, 0.6401], ["Sn", "4a", 0.2094, 0.4472, 0.984], ["Sn", "4a", 0.2599, 0.4677, 0.3156], ["Se", "4a", 0.0105, 0.076, 0.9709], ["Se", "4a", 0.0005, 0.0938, 0.7599], ["Se", "4a", 0.0283, 0.9379, 0.2308], ["Se", "4a", 0.0213, 0.8952, 0.4382], ["Se", "4a", 0.2343, 0.6237, 0.1472], ["Se", "4a", 0.1964, 0.3679, 0.8633], ["Se", "4a", 0.1984, 0.6136, 0.9349], ["Se", "4a", 0.2463, 0.1265, 0.3598]], "relaxed_in": "BLYP", "starting_structure": "a measured one from the Crystallography Open Database", "before_relaxation": {"space_group": "P2_12_12_1", "cell": {"a": 7.815, "b": 12.653, "c": 18.375}, "sites": [["Cs", "4a", 0.2308, 0.1818, 0.1561], ["Cs", "4a", 0.2489, 0.1285, 0.5534], ["Zn", "4a", 0.015, 0.9987, 0.3469], ["Sn", "4a", 0.0018, 0.4866, 0.6508], ["Sn", "4a", 0.2285, 0.4298, 0.9851], ["Sn", "4a", 0.2385, 0.4483, 0.3186], ["Se", "4a", 0.0099, 0.1189, 0.9552], ["Se", "4a", 0.0125, 0.1146, 0.7405], ["Se", "4a", 0.0327, 0.8893, 0.2356], ["Se", "4a", 0.0377, 0.8777, 0.4527], ["Se", "4a", 0.2321, 0.62, 0.1561], ["Se", "4a", 0.2399, 0.357, 0.8555], ["Se", "4a", 0.2422, 0.6245, 0.9492], ["Se", "4a", 0.2482, 0.1313, 0.3517]]}}, "measured": ["The calculation began from the structure of COD 4001812 (Morris et al., Chemistry of Materials, 2013, doi:10.1021/cm401817r)."], "notes_on_the_results": {"notes": ["Relaxed Cs₂ZnSn₃Se₈: space group P2_12_12_1, 56 atoms in the primitive cell, 42.23 Å³ per atom, 3.70 g/cm³", "Neighbours: Cs1 has 7 Se at 3.86 to 4.46 Å [1 more Se at 4.69 Å]. Cs2 has 8 Se at 3.87 to 4.59 Å [1 more Se at 4.87 Å]. Zn has 4 Se (2 at 2.53, 1 at 2.55 and 1 at 2.58 Å) [ZnSe₄ tetrahedron, angles 100 to 117°]. Sn1, Sn2 and Sn3 have 4 Se at 2.54 to 2.66 Å [SnSe₄ tetrahedron, angles 95 to 119°]. Se1 has 2 Sn at 2.62 and 2.66 Å (99° apart) and 1 Cs at 4.05 Å. Se2 and Se6 have 2 Sn at 2.61 to 2.66 Å (84 to 100° apart) and 2 Cs at 4.11 to 4.59 Å. Se3 has 1 Sn at 2.55 Å, 1 Zn at 2.58 Å (Sn–Se–Zn 100°) and 3 Cs (1 at 3.87, 1 at 4.17 and 1 at 4.38 Å). Se4 and Se5 have 1 Zn at 2.53 Å, 1 Sn at 2.54 to 2.56 Å (Zn–Se–Sn 100 to 107°) and 1 Cs at 3.87 to 3.88 Å. Se7 has 2 Sn at 2.66 Å (84° apart) and 3 Cs (1 at 3.92, 1 at 4.24 and 1 at 4.39 Å). Se8 has 1 Zn at 2.55 Å, 1 Sn at 2.57 Å (Zn–Se–Sn 104°) and 2 Cs at 3.86 and 3.95 Å. The shortest Sn–Sn distance is 3.55 Å and Zn–Sn 3.88 Å.", "DFT ends in this structure both from the starting structure and from a learned potential's guess.", "Formation energy: −0.700 eV per atom, from bcc Cs (space group Im-3m), hcp Zn (space group P6_3/mmc), grey Sn (space group Fd-3m) and trigonal Se (space group P3_121).", "Magnetism: no moments survive from a start with parallel spins.", "Band gap (BLYP): 1.18 eV, direct, at Γ. The valence bands are as high at the zone-boundary point k = (0, 0.5, 0.5), to within 0.01 eV. Here k is in the reciprocal axes of the conventional cell."]}, "run_times": {"this_calculation": ["The learned potential PET-MAD, first guess at the structure, which DFT may not use (56 atoms): 26 s on 4 vCPUs (AMD EPYC).", "BLYP single point, 2 runs (56 atoms, 6 k-points, spin-polarised): 35 to 36 s each on 16 vCPUs (AMD EPYC).", "BLYP relaxation, 5 runs (56 atoms): from 22 s (4 k-points, 2 steps) to 88 s (24 k-points, 2 steps) on 16 vCPUs, summing to 5.6 min.", "BLYP single point with band energies, 2 runs (56 atoms, 4 k-points): 2.3 min (bands at 33 k-points) and 5.0 min (bands at 68 k-points) on 16 vCPUs (AMD EPYC).", "Together these used 3.8 vCPU-hours."]}}